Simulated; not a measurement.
{"material": "amorphous Ta₈₅Ti₁₅ oxide", "family": "optical oxide films and glasses", "design": {"base": "Ta", "second": "Ti", "second_percent": 15, "third": null, "third_percent": 0, "fourth": null, "fourth_percent": 0}, "nominal_atomic_percent": {"O": 70.8, "Ta": 24.82, "Ti": 4.38}, "method": "One cell of this glass, which learned potentials quenched from the melt and DFT then relaxed. One cell's values scatter about the glass's. Springs kept the hot anions from pairing. So fast a quench leaves more disorder than a real glass has, and the composition may really crystallise or unmix. VASP then calculated the cells in r²SCAN+rVV10 at one k-point, without spin. A cell counts as relaxed if no force is over 0.15 eV/Å. A learned potential proposes how the ions follow a strain or a field, and directions in which it slides are pinned. That can leave one cell's modulus a fifth too high. The moduli are Voigt's averages, an upper bound. Neighbours are counted within 1.32 times the cation's usual distance to its three nearest anions, and their means are over the cations. The mean bond length averages each kind of bond's median. The formation energy is from the elements' crystals and molecules, whose runs had their own cutoff and k-meshes, with no correction. The electrons' responses are plain r²SCAN's. The spectrum is of independent electrons on a finer mesh, with the empty bands raised by HSE06's shift. Tauc's line is fitted where α is 30,000 to 200,000 per cm, and no gap is given where it ends well below the cells' lowest transitions. The index is at 633 nm, from ε∞ in a finite field, with that spectrum's dispersion.", "check_against_measurements": {"summary": "Against measurements on dense films and bulk glasses of oxides and oxynitrides, this method's mean error, and its root-mean-square error in a change, were: density 1% low and 5% (45 cases); Young's modulus 18% low and 21% (29 cases); index 1% high and 3% (34 cases); dielectric constant κ 3% low and 37% (76 cases); Tauc gap 13% low and 23% (31 cases, and 1 with no value). Over amorphous materials of all sorts, they were 1% high and 2% for 50 bond lengths, and 1% high and 13% for 53 coordination numbers. No formation energy or thermal conductivity was compared.", "properties": {"density": {"bar": "met", "least_change_taken_as_resolved": "12%"}, "Young's modulus": {"bar": "missed, with an error in a change of 21% (23% among films), against a bar of 11% and 64% for predicting no change", "least_change_taken_as_resolved": "26%"}, "refractive index": {"bar": "missed, with an error in a change of 4.1% among films, against a bar of 3.5% and 19% for predicting no change", "least_change_taken_as_resolved": "7%"}, "dielectric constant κ": {"bar": "missed, with an error in a change of 37% (45% among films), against a bar of 15% and 90% for predicting no change", "least_change_taken_as_resolved": "57%"}, "Tauc gap": {"bar": "missed, with an error in a change of 23%, against a bar of 9% and 39% for predicting no change", "least_change_taken_as_resolved": "26%"}, "mean bond length": {"bar": "missed, with an error in a change of 2.7% among films, against a bar of 2% and 22% for predicting no change", "least_change_taken_as_resolved": "4%"}, "mean coordination number": {"bar": "missed, with an error in a change of 13% (15% among films), against a bar of 10% and 69% for predicting no change", "least_change_taken_as_resolved": "17%"}}}, "atoms_in_the_cell": {"O": 73, "Ta": 26, "Ti": 4}, "density_g_per_cm3": 7.192, "youngs_modulus_gpa": 103.714, "mean_coordination": 5.667, "mean_bond_length_angstrom": 1.949, "formation_energy_ev_per_atom": -3.048, "static_dielectric_constant": 20.976, "refractive_index": 2.153, "tauc_gap_ev": 4.485, "bulk_modulus_gpa": 90.708, "shear_modulus_gpa": 39.603, "electronic_dielectric_constant": 4.435, "hse06_gap_between_levels_at_gamma_ev": 4.635, "failures": [], "structure_from_the_learned_potential": {"cubic_cell_side_angstrom": 11.243, "positions_angstrom": {"O": [[1.692, 1.635, 0.292], [10.934, 8.391, 7.163], [1.869, 5.482, 2.851], [6.646, 7.26, 3.33], [10.746, 10.872, 6.106], [3.083, 10.476, 2.827], [0.563, 3.443, 7.74], [3.445, 3.109, 2.296], [8.21, 4.337, 7.299], [4.064, 7.097, 9.063], [8.263, 2.047, 3.591], [5.35, 11.188, 10.571], [7.285, 3.055, 9.749], [1.642, 1.695, 3.297], [8.911, 3.042, 1.074], [11.211, 3.811, 10.716], [2.436, 5.294, 7.256], [8.421, 0.695, 11.065], [9.226, 6.536, 8.172], [3.798, 9.819, 8.983], [1.585, 9.705, 5.15], [4.392, 8.685, 11.201], [1.142, 0.104, 7.895], [4.908, 2.603, 10.742], [2.601, 3.48, 9.692], [2.414, 10.272, 0.074], [3.919, 0.974, 1.294], [5.593, 9.89, 1.925], [8.498, 4.724, 4.854], [2.863, 7.841, 2.511], [0.193, 7.623, 3.353], [1.05, 8.872, 9.176], [6.676, 1.593, 1.224], [2.612, 8.526, 7.16], [2.307, 7.274, 0.025], [9.175, 5.093, 10.363], [0.847, 4.299, 4.824], [4.967, 6.088, 0.6], [5.044, 6.876, 6.315], [2.396, 7.094, 5.115], [7.201, 0.271, 8.944], [1.388, 1.909, 5.946], [10.471, 0.901, 1.674], [3.216, 3.722, 4.662], [10.269, 8.029, 10.865], [8.987, 8.271, 2.214], [9.329, 9.439, 8.918], [6.434, 8.838, 9.403], [0.372, 9.628, 1.541], [4.965, 0.614, 7.452], [8.183, 10.709, 2.215], [5.156, 1.915, 3.756], [11.007, 6.152, 1.247], [10.677, 6.247, 5.671], [9.835, 1.277, 8.37], [7.785, 7.283, 5.906], [6.52, 5.927, 9.512], [8.334, 5.593, 1.556], [6.082, 9.46, 6.971], [6.936, 1.605, 6.082], [6.424, 4.14, 2.432], [0.521, 6.201, 9.157], [7.112, 9.516, 4.335], [6.833, 7.727, 0.744], [11.19, 3.727, 2.227], [4.542, 8.878, 4.694], [3.746, 0.589, 5.089], [5.902, 3.719, 5.229], [3.841, 2.889, 6.963], [10.831, 11.094, 10.418], [4.534, 5.7, 2.963], [2.626, 4.613, 0.599], [9.742, 2.323, 5.891]], "Ta": [[8.102, 2.868, 5.241], [7.238, 9.134, 2.486], [11.076, 1.242, 6.875], [0.914, 6.29, 4.389], [6.213, 8.347, 5.548], [1.007, 9.696, 6.997], [0.994, 4.363, 9.319], [2.873, 8.958, 3.988], [0.573, 0.095, 0.651], [10.547, 7.776, 8.997], [8.545, 1.325, 1.803], [5.5, 10.466, 8.605], [3.218, 2.791, 0.221], [3.471, 6.912, 7.293], [3.407, 1.113, 3.221], [4.944, 3.919, 3.588], [2.198, 3.551, 6.291], [6.53, 6.019, 1.938], [3.119, 6.258, 1.381], [7.86, 4.682, 9.167], [10.643, 8.003, 1.511], [8.958, 5.919, 6.289], [5.016, 1.77, 5.934], [5.7, 7.501, 10.397], [9.054, 11.203, 9.423], [9.944, 4.594, 0.878]], "Ti": [[1.438, 3.583, 3.135], [4.315, 10.466, 0.75], [6.503, 1.539, 10.717], [2.627, 8.846, 10.171]]}}, "structure_relaxed_by_dft": {"cubic_cell_side_angstrom": 11.187, "positions_angstrom": {"O": [[1.69, 1.716, 0.354], [10.738, 8.32, 7.225], [1.988, 5.466, 2.651], [6.559, 7.289, 3.379], [10.601, 10.753, 6.178], [2.853, 10.403, 2.821], [0.48, 3.38, 7.725], [3.472, 3.074, 2.231], [8.175, 4.273, 7.132], [4.127, 6.945, 9.08], [8.221, 2.099, 3.603], [5.331, 11.1, 10.493], [7.325, 3.018, 9.599], [1.648, 1.672, 3.275], [8.989, 3.151, 1.126], [0.163, 4.11, 10.758], [2.397, 5.125, 7.377], [8.425, 0.734, 11.02], [9.196, 6.359, 8.106], [3.714, 9.72, 8.918], [1.619, 9.696, 5.298], [4.343, 8.586, 11.118], [1.136, 0.111, 7.884], [4.957, 2.547, 10.538], [2.592, 3.248, 9.534], [2.389, 10.254, 0.066], [3.945, 0.948, 1.253], [5.49, 9.897, 1.969], [8.391, 4.757, 4.732], [3.28, 7.822, 2.413], [0.73, 8.034, 3.205], [0.914, 8.857, 9.24], [6.686, 1.733, 1.144], [2.419, 8.25, 7.245], [2.151, 7.263, 0.088], [9.184, 4.976, 10.328], [0.873, 4.347, 4.72], [5.086, 6.04, 0.571], [4.908, 6.742, 6.241], [2.19, 6.962, 4.95], [7.168, 0.215, 8.898], [1.343, 1.883, 5.884], [10.391, 0.958, 1.688], [3.196, 3.697, 4.567], [10.328, 7.406, 11.026], [8.972, 8.364, 2.351], [9.3, 9.255, 9.292], [6.434, 8.809, 9.33], [0.202, 9.625, 1.311], [4.934, 0.654, 7.46], [8.056, 10.757, 2.22], [5.164, 1.845, 3.697], [10.698, 6.089, 2.3], [10.469, 6.441, 5.317], [9.697, 1.263, 8.307], [7.598, 7.247, 5.924], [6.615, 5.918, 9.48], [8.299, 5.69, 1.452], [5.864, 9.352, 6.909], [6.928, 1.569, 6.053], [6.529, 4.137, 2.481], [0.621, 6.209, 8.998], [6.953, 9.546, 4.352], [6.805, 7.821, 0.807], [0.123, 3.686, 2.115], [4.298, 8.79, 4.686], [3.73, 0.556, 5.056], [5.859, 3.661, 5.221], [3.785, 2.868, 6.851], [10.841, 0.067, 10.287], [4.586, 5.613, 2.914], [2.897, 4.603, 0.383], [9.743, 2.34, 5.834]], "Ta": [[8.065, 2.906, 5.299], [7.147, 9.149, 2.509], [10.989, 1.211, 6.879], [0.726, 6.237, 4.056], [5.985, 8.278, 5.425], [0.934, 9.606, 7.055], [1.106, 4.357, 9.201], [2.6, 8.799, 3.9], [0.555, 0.202, 0.641], [10.483, 7.639, 9.027], [8.467, 1.396, 1.841], [5.425, 10.379, 8.531], [3.279, 2.758, 0.124], [3.435, 6.744, 7.359], [3.393, 1.026, 3.182], [4.974, 3.839, 3.53], [2.137, 3.522, 6.186], [6.517, 6.015, 1.971], [3.212, 6.266, 1.324], [7.927, 4.669, 9.053], [10.592, 7.971, 1.627], [8.854, 5.95, 6.153], [5.001, 1.741, 5.882], [5.748, 7.463, 10.349], [9.009, 11.117, 9.432], [9.961, 4.669, 0.957]], "Ti": [[1.584, 3.538, 3.046], [4.305, 10.398, 0.692], [6.521, 1.543, 10.554], [2.542, 8.801, 10.164]]}}, "run_times": ["melt and quench on the learned potential PET-MAD-S 1.6 (with VASP's single points, to correct its pressure), 6 runs (96 to 103 atoms): 4,967 to 9,710 s each on 4 vCPUs (AMD EPYC, Intel Xeon).", "r²SCAN+rVV10 relaxation in VASP, 6 runs (96 to 103 atoms): 467 to 3,101 s each on 16 vCPUs (AMD EPYC, Intel Xeon).", "r²SCAN response to a field in VASP, 4 runs (96 to 103 atoms): 2,566 to 3,704 s each on 16 vCPUs (AMD EPYC).", "r²SCAN+rVV10 force constants in VASP, 4 runs (96 to 103 atoms): 772 to 1,025 s each on 16 vCPUs (AMD EPYC, Intel Xeon).", "r²SCAN+rVV10 elastic constants in VASP, 6 runs (96 to 103 atoms): 1,279 to 1,786 s each on 16 vCPUs (AMD EPYC, Intel Xeon).", "HSE06 levels in VASP, 4 runs (96 to 103 atoms): 296 to 345 s each on 16 vCPUs (AMD EPYC, Intel Xeon).", "r²SCAN optical spectrum in VASP, 4 runs (96 to 103 atoms): 771 to 1,190 s each on 16 vCPUs (AMD EPYC, Intel Xeon)."]}